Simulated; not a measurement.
{"formula": "Ba2InO3Br", "space_group": "P4/nmm", "property": "Seebeck coefficient against doping and temperature", "of": {"carriers": "holes"}, "method": {"name": "Boltzmann equation at a constant relaxation time, on HSE06's bands with spin–orbit coupling, as our own script fitted them to its levels and r²SCAN's", "program": "The DFT code and BoltzTraP2 26.3.1", "known_error": "In our only tests with gaps over 1 eV in r²SCAN, on three oxides and TiCoSb, whose gaps reach 2.2 eV, it fell short of all 14 measured coefficients, typically by a third. Our checks add no k-points between the lines that a note describes, so a value can occasionally be off by several times what they show, above all where many bands cross near an edge, as in a supercell."}, "notes": ["Each mass is that of one parabolic band with as many holes and the same conductivity or Seebeck coefficient.", "While one sign of carrier conducts, the coefficient depends on how the relaxation time changes with energy, and not on its length. The second set of values has scattering in proportion to the density of states, which in doped crystals missed measurements by more, nearly always falling short, and sometimes had the wrong sign.", "The highest power factor is sought among the dopings of 10¹⁷ to 10²¹ per cm³ that give the coefficient the carriers' own sign, and leave the Fermi level within 0.5 eV of the gap.", "Doping only moves the Fermi level in the static crystal's bands, which is crude at 10²¹ per cm³. Phonon drag and polarons are left out, and whether the crystal can be so doped or so heated isn't calculated.", "The remaining notes are on the crystal's structure and ground state.", "The gap in r²SCAN is typically 20 to 30% too narrow, by our tests."], "caution": "Some of these results are doubtful; see the notes after them.", "values": {"net_doping_per_cm3": [1e+18, 1e+19, 1e+20, 1e+21], "seebeck_coefficient_microvolt_per_K": {"300 K": [542, 343, 148, 21], "600 K": [604, 405, 208, 46], "900 K": [643, 445, 248, 79]}, "seebeck_coefficient_with_scattering_by_density_of_states_microvolt_per_K": {"300 K": [536, 338, 141, 5], "600 K": [592, 394, 196, 12], "900 K": [624, 425, 226, 31]}, "seebeck_coefficient_by_axis_microvolt_per_K": {"a": {"300 K": [542, 343, 148, 21], "600 K": [604, 405, 208, 46], "900 K": [643, 445, 248, 78]}, "c": {"300 K": [null, null, null, null], "600 K": [null, null, null, null], "900 K": [null, null, null, null]}}, "conductivity_over_relaxation_time_1e18_per_ohm_m_s": {"300 K": [0.033, 0.33, 3.3, 26], "600 K": [0.031, 0.31, 3.1, 24], "900 K": [0.029, 0.29, 2.8, 21]}, "conductivity_over_relaxation_time_by_axis_1e18_per_ohm_m_s": {"a": {"300 K": [0.05, 0.5, 4.9, 39], "600 K": [0.047, 0.47, 4.6, 37], "900 K": [0.043, 0.43, 4.2, 32]}, "c": {"300 K": [null, null, null, null], "600 K": [null, null, null, null], "900 K": [null, null, null, null]}}, "fermi_level_below_the_valence_band_top_eV": {"300 K": [-0.11, -0.05, 0.03, 0.29], "600 K": [-0.26, -0.14, -0.01, 0.28], "900 K": [-0.43, -0.25, -0.06, 0.24]}, "conductivity_mass_in_electron_masses": {"300 K": [0.84, 0.84, 0.86, 1.1], "600 K": [0.9, 0.9, 0.92, 1.2], "900 K": [0.98, 0.98, 1.0, 1.3]}, "seebeck_mass_in_electron_masses": {"300 K": [1.5, 1.4, 1.3, 0.7], "600 K": [1.2, 1.2, 1.1, 0.78], "900 K": [1.1, 1.1, 1.0, 0.91]}, "highest_power_factor_over_relaxation_time_1e10_W_per_m_K2_s": {"300 K": 7.2, "600 K": 14, "900 K": 20}, "doping_at_that_power_factor_per_cm3": {"300 K": 8e+19, "600 K": 2e+20, "900 K": 3e+20}, "seebeck_coefficient_at_that_power_factor_microvolt_per_K": {"300 K": 170, "600 K": 170, "900 K": 172}, "gap_of_these_bands_eV": 3.26}, "structure": {"origin_choice": 2, "cell": {"a": 4.26, "c": 15.612}, "sites": [["Ba", "2c", 0.25, 0.25, 0.0912], ["Ba", "2c", 0.25, 0.25, 0.3374], ["In", "2c", 0.25, 0.25, 0.7947], ["O", "2c", 0.25, 0.25, 0.9284], ["O", "4f", 0.75, 0.25, 0.2277], ["Br", "2c", 0.25, 0.25, 0.5779]], "relaxed_in": "r²SCAN", "starting_structure": "a calculated one from the Materials Project"}, "ground_state": {"method": "r²SCAN", "program": "dft", "energy_above_hull_meV_per_atom": 0, "magnetic_order": "none"}, "notes_on_the_results": {"notes": ["The bands are r²SCAN's, corrected by a fit to HSE06's own levels at 36 k-points. Near the edges the fit misses a point that is left out of it by about 4 meV, on average.", "The bands have a gap of 3.26 eV, against a gap of 2.53 eV in r²SCAN with spin–orbit coupling.", "The sums count the calculated bands' states within 1.2 eV of the band edges, with BoltzTraP2's limit on the Fermi function's argument (fd._FD_XMAX) set to 60. For the second set, our script finds the mean squared velocity at each energy in bins of 0.005 meV, on up to eight randomly shifted k-meshes.", "BoltzTraP2 interpolated the bands from 342 k-points that symmetry leaves distinct, and misses further points near the edges by about 1 meV. The crystal's lattice planes lie up to 15.6 Å apart, so each k-point near a band edge was put on a line of 16 across the zone, at right angles to those planes. As a check, the sums were repeated with lines of half as many, and with a Fourier series that is smoother from one line to the next, each time with other random shifts. That changes the given tables of Seebeck coefficients and conductivities by 5% or less, with a coefficient's size taken as at least 86 μV/K and at most 500. Any that it changes by over 5%, or doesn't give, is null, as is an axis's coefficient wherever its conductivity is. So is any mass or power factor that rests on one, or itself changes by over 10%, or whose best doping isn't settled. The values along an axis are null wherever it conducts under 2% as well as the best, since the fit's errors of a few meV can exceed the bands' own dispersion along it.", "The values without an axis are for grains of all orientations side by side. It can conduct under 5% as well along c as it does at best, so the coefficient there is of little use."]}, "run_times": {"this_property": ["r²SCAN+SOC single point with band energies, 5 runs (14 atoms, 32 k-points): from 7 s (bands at 6 k-points) to 24 s (bands at 75 k-points) on 16 vCPUs, summing to 73 s.", "Gaussian-process model of a hybrid's correction to the bands, 3 runs: 2 to 3 s each on 4 vCPUs (AMD EPYC), summing to 8 s.", "HSE06+SOC single point with band energies, 2 runs (14 atoms, 16 k-points, light settings): 71 s (bands at 18 k-points) and 3.0 min (bands at 12 k-points) on 16 vCPUs.", "r²SCAN+SOC single point with band energies, 2 runs (14 atoms, 32 k-points, bands at 129 k-points): 71 s to 2.1 min each on 16 vCPUs (Intel Xeon).", "BoltzTraP2, band interpolation and Boltzmann transport, 3 runs (14 atoms, 12 bands): from 20 s (183 irreducible k-points) to 28 s (342 irreducible k-points) on 4 vCPUs (AMD EPYC), summing to 69 s.", "Together these used 2.4 vCPU-hours."]}}